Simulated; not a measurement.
{"formula": "CaAu3Ge", "space_group": "P4/nmm", "property": "optical response and colour of a metal", "method": {"name": "r²SCAN", "program": "dft", "known_error": "In our tests on 21 metals, its reflectance near 633 nm missed the measured one by 4 percentage points in the median, but by 19 to 28 in copper, TiN and AuAl₂, and in an earlier test by 38 in VN."}, "notes": ["The spectrum is that of independent particles, without local fields or spin–orbit coupling. The free electrons' damping isn't calculated, but taken as 0.1 eV. The transitions between bands are smeared by 0.1 eV, and their lifetimes, which would smooth peaks and dips, are left out.", "A reflectance is a flat surface's at normal incidence, and the colour is that of its mirror reflection in daylight. They and ε are means over polarisations. The film is free-standing and has that mean ε, and the sunlight is AM1.5G. The sphere is far smaller than the wavelength, and a value for a range is a mean over photon energy.", "r²SCAN puts the filled d bands of Au too high, so any transitions from them begin too low, in a true metal by some tenths of an eV.", "The lowest plasmon is taken as the first energy at which ε₁ rises through zero with an ε₂ under 2, or under 5 if that zero is sharp. The strongest peak of energy loss can lie far higher. Over 8 eV ε₁ often grazes zero, so the plasmon can be many eV wide, and another zero could have counted. Its energy hasn't been tested against measurement."], "caution": "The crystal's structure or ground state is in some doubt; see the notes after the results.", "structure": {"origin_choice": 2, "cell": {"a": 6.056, "c": 5.715}, "sites": [["Ca", "2a", 0.75, 0.25, 0], ["Au", "2c", 0.25, 0.25, 0.1725], ["Au", "4e", 0, 0, 0.5], ["Ge", "2c", 0.25, 0.25, 0.7466]], "relaxed_in": "r²SCAN", "starting_structure": "a calculated one, made by putting other elements into a structure from the Materials Project or the Crystallography Open Database and relaxing it with the learned potential PET-OMat"}, "values": {"unscreened_plasma_energy_of_free_electrons_eV": 4.95, "least_unscreened_plasma_energy_over_polarisations_eV": 4.83, "polarisation_of_plasmon_and_onset": "none, as they are those of the mean ε", "lowest_plasmon_eV": 11.08, "interband_onset_eV": null, "reflectance_percent": {"450 nm": 53, "550 nm": 62, "633 nm": 68, "650 nm": 68}, "permittivity_at_633_nm": {"ε1": -13, "ε2": 16}, "interband_ε2": {"0.5 eV": 41, "0.75 eV": 41, "1 eV": 41, "1.25 eV": 28, "1.5 eV": 22, "2 eV": 15, "3 eV": 7.1, "5 eV": 5.5}, "plasmonic_quality_−ε1/ε2_at_633_nm": 0.77, "colour_CIELAB": {"L*": 83, "a*": 1, "b*": 9, "C*": 9}, "sunlight_absorbed_by_an_opaque_piece_percent": 35, "daylight_through_a_10_nm_film_percent": 33, "width_of_hyperbolic_range_eV": 0.0, "absorption_of_a_small_sphere_in_water_um2_per_um3": {"400 to 700 nm": 25, "700 to 1350 nm": 4.9}, "mean_interband_ε2_from_800_to_2500_nm": 35}, "ground_state": {"method": "r²SCAN", "program": "dft", "energy_above_hull_meV_per_atom": 26, "magnetic_order": "none"}, "notes_on_the_results": {"notes": ["The free electrons' plasma energy is 4.95 eV (4.8 across c and 5.2 along c). The mean ε₁ first rises through zero at 7.34 eV, but with an ε₂ of 3.1 that is too damped to count as a plasmon. With such a loss a zero counts only if its width is under a fifth of its energy, and this one's width is more than that energy. The lowest zero that is sharp, or has little loss, is the plasmon at 11.08 eV.", "The mean ε₂ of the transitions between bands is already over 1 at 0.3 eV, the lowest energy that is looked at, so no onset is given. A clear window, in which it stays under 1 just above the plasmon, is looked for only where the plasmon lies under 5 eV.", "At 633 nm, depending on the polarisation, it reflects 65% across c and 74% along c, a contrast of 9 points.", "The absorption of a small sphere of it in water has no strong, clear peak between 0.5 and 5 eV, but rises to 74 μm² per μm³ by 5 eV. The sphere's plasmon needs ε₁ near −3.5 and a small ε₂.", "From 6.93 eV to 8 eV, the highest that is looked at, ε₁ is negative for one polarisation and positive for another. But to count as hyperbolic it has to be larger in size than ε₂ in both, and no such range is 0.05 eV wide. Within that stretch it comes nearest at 7.60 eV, where ε is 0.53 + 3.3i across c and −0.55 + 3.1i along c.", "The remaining notes are on the crystal's structure and ground state.", "Learned potentials relaxed some other structures of this formula and put them higher, and DFT didn't calculate them, so one may still be lower."]}, "run_times": {"this_property": ["r²SCAN single point with independent-particle optics (10 atoms, 288 k-points, 152 bands, k·p interpolation between the k-points): 2.2 min on 4 vCPUs (AMD EPYC)."]}}